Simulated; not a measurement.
{"formula": "Tl3Fe2PaO6", "space_group": "P-3m1", "property": "electric field gradients and quadrupole couplings", "method": {"name": "r²SCAN+U (U = 2.5 eV on Fe)", "program": "dft", "known_error": "In our tests on 74 crystals, none a known magnet or with a U, 83 quadrupole couplings lay typically 10% from the measured ones, but small ones can be far off, and in four salts with nearly degenerate d orbitals Fe's Mössbauer splittings were mostly 1.6 to 3 times too large."}, "notes": ["The gradients are for atoms at rest. Vzz is the tensor's principal value of largest size. A coupling is the size of eQVzz/h, for the isotope's tabulated quadrupole moment Q (Stone, IAEA, INDC(NDS)-0833, 2021). A site's number counts its element's sites in the structure's order.", "Spin–orbit coupling is left out, which can move the gradients at and beside Tl and Pa. In our tests it moved some heavy elements' by next to nothing, and Bi's in Bi₂Se₃ by over half.", "We haven't compared a gradient at Tl1 and Tl2 with measurement, so the known error doesn't cover it.", "The gradients are those of the magnetic state, whose order, uneven filling of the orbitals or slight distortion can give a site a gradient or an asymmetry that the structure's symmetry forbids. Where it makes a site's atoms differ, the largest is given. An NQR line leaves out the hyperfine field of that order, which would split it.", "The remaining notes are on the crystal's structure and ground state.", "Few compounds of Pa have been made, so a missing competing phase is likelier than usual.", "In our tests on oxides, the gap in r²SCAN with a U missed measured ones by 0.5 eV on average, and was about as often too wide as too narrow.", "With spin–orbit coupling a gap in r²SCAN+U is usually too narrow, so it needn't be nearer the real one than the gap without.", "r²SCAN+U can choose the wrong magnetic order, or give one to a crystal that really has none."], "values": {"sites": {"Tl1": {"Vzz_1e21_V_per_m2": -16.6, "asymmetry": 0.0}, "Tl2": {"Vzz_1e21_V_per_m2": -12.6, "asymmetry": 0.0}, "Fe": {"Vzz_1e21_V_per_m2": 6.77, "asymmetry": 0.0}, "Pa": {"Vzz_1e21_V_per_m2": null}, "O": {"Vzz_1e21_V_per_m2": 1.52, "asymmetry": 0.05, "Vzz_axis": "at 15° to its shortest bond (to Fe)", "isotope": "17O", "quadrupole_coupling_size_MHz": 0.942, "highest_NQR_line_MHz": 0.282}}}, "structure": {"cell": {"a": 6.202, "c": 7.204}, "sites": [["Tl", "1a", 0, 0, 0], ["Tl", "2d", "1/3", "2/3", 0.2581], ["Fe", "2d", "1/3", "2/3", 0.6821], ["Pa", "1b", 0, 0, 0.5], ["O", "6i", 0.1605, 0.8395, 0.6848]], "relaxed_in": "r²SCAN+U (U = 2.5 eV on Fe)", "starting_structure": "a calculated one from the Alexandria database"}, "ground_state": {"method": "r²SCAN+U", "program": "dft", "energy_above_hull_meV_per_atom": 131, "magnetic_order": "antiferromagnetic"}, "notes_on_the_results": {"notes": ["In 10²¹ V/m², Vzz comes out as −22.9 (asymmetry 0.01) at Pa. That isn't given as a value, since the f shell may be partly filled, and this calculation can't be relied on for which of its orbitals are filled.", "Among the atoms of O, Vzz lies along 3 different directions.", "By Löwdin's projections, O's p orbital along the axis of Vzz holds 1.63 electrons, and the two across it 1.67 each on average. These counts move charge from anions to cations, so they compare only between sites with like neighbours, and to about 0.03 electron. In our tests an imbalance of under 0.2 electron followed the gradient poorly."]}, "run_times": {"this_property": ["r²SCAN+U single point with electric field gradients (24 atoms, 108 k-points, spin-polarised): 72 s on 16 vCPUs (Intel Xeon).", "r²SCAN+U single point (24 atoms, 108 k-points, spin-polarised): 58 s on 16 vCPUs (Intel Xeon).", "Together these used 35 vCPU-minutes."]}}